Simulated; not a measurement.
{"formula": "TaW5", "space_group": "C2/m", "property": "plasma frequency and Fermi velocity", "method": {"name": "r²SCAN", "program": "The DFT code and BoltzTraP2 26.3.1", "known_error": "In our tests on 28 metals, its plasma frequencies missed the measured ones by 13% in the median and were mostly too high, most of all in the magnets Fe and FeSn, at 1.7 and 2.6 times the measured."}, "notes": ["BoltzTraP2 interpolated the bands from 1527 irreducible k-points. The sums over the Fermi surface are at 300 K, without spin–orbit coupling. The plasma frequency is Drude's, unscreened. All electrons are taken to have one mean free path λ, which isn't calculated. Correlations that make electrons heavier are left out."], "values": {"plasma_frequency_eV": 6.25, "rms_fermi_velocity_1e5_m_per_s": 8.44, "resistivity_times_mean_free_path_1e-16_ohm_m2": 11.6, "lowest_plasma_frequency_eV": 6.14, "highest_plasma_frequency_eV": 6.35, "resistivity_times_mean_free_path_along_best_axis_1e-16_ohm_m2": 11.2, "resistivity_times_mean_free_path_along_worst_axis_1e-16_ohm_m2": 12.0}, "structure": {"cell": {"a": 10.085, "b": 3.185, "c": 6.377, "beta": 108.45}, "sites": [["Ta", "2a", 0, 0, 0], ["W", "2c", 0, 0, 0.5], ["W", "4i", 0.3319, 0, 0.1685], ["W", "4i", 0.3314, 0, 0.6633]], "relaxed_in": "r²SCAN", "starting_structure": "a calculated one from the Alexandria database"}, "ground_state": {"method": "r²SCAN", "program": "dft", "energy_above_hull_meV_per_atom": 0, "magnetic_order": "none"}, "notes_on_the_results": {"notes": ["The plasma frequency is 6.35 eV at 26° from the normal to the ab plane, 6.27 along b and 6.14 at 26° from a, with a root mean square of 6.25.", "The resistivity times λ is 11.2 × 10⁻¹⁶ Ω m² at 24° from the normal to the bc plane, 11.6 along b and 12.0 at 24° from c, with a harmonic mean of 11.6."]}, "run_times": {"this_property": ["r²SCAN single point with band energies (6 atoms, 480 k-points, bands at 221 k-points): 17 s on 4 vCPUs (AMD EPYC).", "r²SCAN single point with band energies, 4 runs (6 atoms, 480 k-points): from 7 s (bands at 320 k-points) to 10 s (bands at 1,527 k-points) on 16 vCPUs (AMD EPYC), summing to 36 s.", "BoltzTraP2, band interpolation and Boltzmann transport, 3 runs (6 atoms, 5 bands): from 9 s (614 irreducible k-points) to 18 s (1,527 irreducible k-points) on 4 vCPUs (AMD EPYC), summing to 37 s.", "Together these used 13 vCPU-minutes."]}}